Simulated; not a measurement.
{"formula": "C", "crystal": "diamond", "space_group": "Fd-3m", "property": "how much a point defect lowers the lattice thermal conductivity", "of": {"defect": "V on C's site", "site": "8a (0.125, 0.125, 0.125)", "charge": 0, "unpaired_electrons": 1, "guest's_distance_from_that_site_in_r²SCAN_Å": 0.01, "masses_amu": {"V": 50.9, "C": 12.0}, "1e20_per_cm3_as_percent_of_the_atoms": 0.056}, "series": ["Defects on C's site in diamond, at a charge of 0, as scatterers of heat", "V on C's site in diamond, at each charge, as a scatterer of heat", "V on C's site in different crystals, at a charge of 0, as a scatterer of heat"], "method": {"programs": "VASP 6.6.1 for the forces, phono3py 4.13 for three-phonon scattering and the Boltzmann equation, FourPhonon 1.3 for four-phonon scattering, and our own scripts for the sum over the three lowest branches, isotope scattering (by Tamura's formula), relaxations, force constants and T-matrix", "steps": ["The defect's spin and starting structure were taken from a separate search of ours in VASP, among several structures. By that search's energies in r²SCAN, set against HSE06's band edges, this is its stable charge for Fermi levels from 1.56 to 3.09 eV above the valence-band top, in a gap of 5.3 eV.", "It was relaxed in r²SCAN in supercells of 64 and 216 sites, and from r²SCAN's structure in HSE06 and in PBEsol in 64, each at that method's own lattice constants, with its spin held. Since one k-point can distort a defect in the small supercell, r²SCAN relaxed it there with 4 symmetric ones, and the force that one alone then leaves was taken out of the other two methods' relaxations. Its distances and stretching constants are given for the large supercell in r²SCAN, and for the small one in the other two.", "In each of those, force constants were calculated for the guest and its first neighbours, and for any far-moved or spin-bearing atoms and their neighbours, by moves of ±0.02 Å, with symmetry used for equivalent atoms. In r²SCAN's small supercell that was done for the nearest 17 atoms, out to about the second neighbours, and every method takes the outer ones' part from there. HSE06 and PBEsol take the change from the small supercell to the large one from r²SCAN. Further out, to about 7 Å, the change in the force constants comes from the defect's strain and the pure crystal's third-order constants.", "Each phonon's rate of scattering is the T-matrix's, which holds to all orders for one defect in an endless crystal (after Mingo and others, 2010). It's averaged over the defect's orientations, multiplied by the concentration, and added to the phonon's other rates. A rate that is given for a frequency is a weighted mean over the phonons within about 12% of it, each scaled to it as the fourth power (or within about 20% and as the square, for the pure crystal's). So near a sharp resonance it can be far from the rate at that very frequency. Mass and bonds interfere, so their separate parts don't add up to the whole. A resonance here is a frequency at which one scattering channel's phase shift rises through an odd multiple of π/2, where that channel scatters as strongly as it can. It may be sharp or very broad, and is counted only if the shift goes on by at least 0.1π before it falls back. The shifts are found with the crystal's spectrum smoothed over about 0.2% of its highest frequency, so a resonance that needs a sharper feature of that spectrum, such as a flat band's edge, isn't counted. In 200 tests on coarser grids of frequencies and wavevectors, 96% gave the same result within 3%. In the others the lowest resonance moved by up to 60%, or was found on only one grid.", "The pure crystal was relaxed in each method, at 0 K and with no thermal expansion. HSE06's was relaxed in r²SCAN with the hybrid's change in the forces and stress added, as found in a supercell of 64 atoms.", "Its harmonic force constants come from moving each atom by ±0.02 Å, in r²SCAN in a supercell of 216 atoms. HSE06's and PBEsol's are those, plus the method's own difference from r²SCAN in 64 atoms. Each supercell has one k-point, away from Γ, and a cutoff of 420 eV.", "Its third- and fourth-order constants were fitted to the forces in small, randomly shaken supercells, in r²SCAN and in PBEsol. HSE06 has no fit of its own. It takes r²SCAN's, with the third order multiplied by 1.06, the ratio of the two methods' cubic forces in one shaken supercell.", "The conductivity is the lattice's alone, with three-phonon, four-phonon and natural isotope scattering, and is a mean over directions unless one is named. Relaxation times were summed over a mesh of 29,791 wavevectors, except in the three lowest branches, which our own script summed over 6,000 distinct ones that crowd towards Γ. There the three- and four-phonon rates are interpolated, with the three-phonon ones near Γ calculated on meshes two and four times as fine. For longer waves than were calculated, both are taken to fall as the square of the frequency. What the full solution of the Boltzmann equation adds to the relaxation times' result was taken from a mesh of 9,261 wavevectors, and the tunnelling between branches was added."], "known_error": "This method missed our pass mark against measurements at 300 K. For 11 impurities that give few free carriers, r²SCAN's added thermal resistivity is typically off by a factor of 1.6, either way, where the mark was 1.5. The worst three are off by 2.5 to 3, and the conductivity itself typically by 22%. Of 21 pairs of their samples that differ clearly, 15 are in the right order. A twelfth impurity gave no result. The change in the force constants is cut off beyond the nearest atoms, in every method alike. Against r²SCAN's own forces for a frozen sound wave, on ten dopants, that put the bonds' part of the scattering off by about 10% in the middle of the acoustic band, and by a typical factor of 1.5 (2.7 at worst) at the lowest frequencies tested, either way. Against published calculations of 12 defects, r²SCAN's added resistivity is within 40% for nine. For three shallow dopants it's about two to four times smaller than theirs, which we haven't explained."}, "results": {"r²SCAN": {"mean_conductivity_at_300_K_W_per_m_K": {"pure": 2250, "1e17 per cm³": 2230, "1e18 per cm³": 2060, "1e19 per cm³": 1350, "1e20 per cm³": 464, "1e21 per cm³": 133}, "defects_per_cm3_that_lower_it_by": {"a tenth": 1.2e+18, "half": 1.7e+19}, "with_1e20_defects_per_cm3": {"fall_at_300_K_percent": 79, "added_thermal_resistivity_at_300_K_m_K_per_kW": 1.7, "conductivity_at_300_K_with_part_of_the_scattering_W_per_m_K": {"the change of mass alone": 650, "the change of the bonds alone": 527}, "other_conductivities_W_per_m_K": {"at 200 K": {"pure": 4770, "with_defects": 713}, "at 400 K": {"pure": 1540, "with_defects": 421}, "at 600 K": {"pure": 964, "with_defects": 379}, "with boundaries that limit free paths to 20 nm, at 300 K": {"pure": 77.9, "with_defects": 60.4}, "with boundaries that limit free paths to 100 nm, at 300 K": {"pure": 314, "with_defects": 154}, "with boundaries that limit free paths to 1000 nm, at 300 K": {"pure": 1220, "with_defects": 274}}, "below_which_half_of_the_heat_is_carried_by_relaxation_times_at_300_K": {"frequency_THz": {"pure": 14}, "free_path_nm": {"pure": 500}}, "mean_scattering_rates_of_phonons_at_300_K_per_ns": {"4 THz": {"by_the_defects": 4.2, "by_their_mass_alone": 0.55, "by_their_bonds_alone": 1.4, "in_the_pure_crystal": 4.3}, "6 THz": {"by_the_defects": 800, "by_their_mass_alone": 3.9, "by_their_bonds_alone": 10, "in_the_pure_crystal": 8.7}, "8 THz": {"by_the_defects": 79, "by_their_mass_alone": 22, "by_their_bonds_alone": 76, "in_the_pure_crystal": 13}, "12 THz": {"by_the_defects": 100, "by_their_mass_alone": 350, "by_their_bonds_alone": 210, "in_the_pure_crystal": 19}, "16 THz": {"by_the_defects": 200, "by_their_mass_alone": 99, "by_their_bonds_alone": 200, "in_the_pure_crystal": 21}, "24 THz": {"by_the_defects": 120, "by_their_mass_alone": 73, "by_their_bonds_alone": 120, "in_the_pure_crystal": 40}}}, "lowest_resonance": {"frequency_THz": 5.8}, "the_guest's_neighbours": [{"to": "4 C", "distance_Å": 1.81, "stretching_constant_eV_per_Å2": 29.2}], "C's_neighbours_in_the_pure_crystal": [{"to": "4 C", "distance_Å": 1.54, "stretching_constant_eV_per_Å2": 13.8}], "principal_stiffnesses_against_moving_that_atom_alone_eV_per_Å2": {"V": [33.3, 34.7, 39.4], "C in the pure crystal": [46.2, 46.2, 46.2]}}, "HSE06": {"no_result": "The electrons didn't reach self-consistency in HSE06 by any of the solvers that were tried. "}, "PBEsol": {"no_result": "Relaxed in PBEsol, in the small supercell, its highest filled level reaches the lowest empty one of that spin. Its vibrations would then mix those levels, which force constants don't describe."}}, "agreement": "Fewer than two methods gave a result, so there's nothing to compare.", "structure": {"host": {"cell_in_Å": {"r²SCAN": {"a": 3.561}, "HSE06": {"a": 3.543}, "PBEsol": {"a": 3.555}}, "sites_in_r²SCAN": [["C", "8a", 0.125, 0.125, 0.125]], "origin_choice": 2, "starting_structure": "a measured one from the Crystallography Open Database"}, "the_guest's_place_in_r²SCAN_as_fractions_of_the_cell": [0.128, 0.124, 0.124], "nearby_atoms_in_r²SCAN_in_Å_from_the_guest_with_x_along_a_and_y_in_the_plane_of_a_and_b": [["V", 0.0, 0.0, 0.0], ["C", 1.05, -1.04, 1.05], ["C", 1.05, 1.05, -1.04], ["C", -1.06, 1.04, 1.04], ["C", -1.07, -1.03, -1.03], ["C", -0.02, -1.8, -1.8], ["C", -0.02, 1.81, 1.81], ["C", 0.0, 1.81, -1.8], ["C", 0.0, -1.8, 1.81], ["C", 1.82, 1.82, -0.01], ["C", 1.82, 0.02, -1.81], ["C", 1.82, -1.81, 0.02], ["C", 1.82, -0.01, 1.82], ["C", -1.83, -1.81, -0.01], ["C", -1.83, 0.02, 1.82], ["C", -1.83, -0.01, -1.81], ["C", -1.83, 1.82, 0.02]]}, "notes": {"on all the methods": ["These values are for this defect alone, spread at random, with no clusters or precipitates. The higher concentrations may be far more than the crystal can dissolve.", "Scattering by the defect's spin, or by its hopping between equivalent distortions, is left out.", "Spin–orbit coupling is left out.", "In r²SCAN, the added resistivity at 1e20 per cm³ changes by 1.2% without the finest mesh of wavevectors, by relaxation times, and by under 0.1% if the second neighbours' own force constants come from the strain alone.", "The pure crystal's own force constants and scattering rates were calculated once beforehand, in 65 core-hours, which the runs below leave out."]}, "run_times": ["r²SCAN relaxation in VASP, 2 runs (64 to 216 atoms): 625 to 684 s each on 32 vCPUs (AMD EPYC).", "r²SCAN relaxation in VASP (64 atoms): 63 s on 16 vCPUs (AMD EPYC).", "r²SCAN force constants in VASP (64 atoms): 687 s on 16 vCPUs (AMD EPYC).", "the change in the force constants, and the supercell's stability, 2 runs: 1 to 2 s each on 4 vCPUs (AMD EPYC).", "r²SCAN force constants in VASP, 3 runs (216 atoms): 858 to 1,159 s each on 32 vCPUs (AMD EPYC).", "the T-matrix, and the Boltzmann equation in phono3py: 285 s on 16 vCPUs (Intel Xeon).", "the scattering's phase shifts, for any resonances: 73 s on 16 vCPUs (AMD EPYC).", "HSE06 relaxation in VASP (64 atoms): 290 s on 16 vCPUs (AMD EPYC).", "HSE06 single point, with the orbitals' phases, in VASP (64 atoms): 137 s on 16 vCPUs (AMD EPYC).", "force constants in VASP, with no result: 3,923 s on 16 vCPUs (Intel Xeon).", "PBEsol relaxation in VASP, 2 runs (64 atoms): 243 to 367 s each on 16 vCPUs (AMD EPYC)."]}